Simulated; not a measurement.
{"material": "Al0.83Sc0.17N with Gd on 16.7% of the cation sites, stress-free", "wanted": "its permittivity, stiffness and piezoelectric constants", "series": ["Wurtzites with 8 Gd on cation sites, in a cell of 48 formula units, stress-free: the host changes", "Al0.83Sc0.17N with 8 X on cation sites, in a cell of 48 formula units, stress-free: the element X changes", "Al0.83Sc0.17N with n Gd on cation sites, in a cell of 48 formula units, stress-free: the number n changes"], "method": "Plane-wave PAW DFT in our DFT code, at 0 K, in a neutral periodic cell of 48 formula units, Al32Sc8Gd8N48, with a smooth cutoff centred at 570 eV (510 in HSE06). Structures were searched with the learned potential PET-MAD, and relaxed on the forces of r²SCAN+rVV10. The cations are in one fixed quasi-random arrangement. The cell's a and c are relaxed, and it keeps its hexagonal shape. The 4f shell of Gd is held in the core. Values in r²SCAN, PBEsol, LDA and HSE06 are each relaxed again in that functional, on its own lattice. Gaps are between the last filled and the first empty level on four k-points that include Γ, after a search for lower electronic states. Optical permittivities and Born charges are by perturbation theory, on k-points that our DFT code refines. The ions' harmonic response, the stiffness and the Berry phases are by finite differences on the k-point (¼, ¼, ¼), and in HSE06 on those four points.", "definitions": "Permittivities are relative and at fixed strain, stiffnesses are at fixed field, and piezoelectric constants are the proper ones. All are those of one domain, with no part from moving walls, hopping defects or a change of phase. Axis 3 is c, from a cation to the anion that it bonds along c, and the tensors are averaged about it. d33f = e33/C33 and e31f = e31 − e33·C13/C33 are a clamped film's, kt² = e33²/(e33² + ε₀·ε33·C33), and the sound speed is the longitudinal one at open circuit. The effective polar frequency is that at which one vibration with all the Born charges' strength would give the ions' part of the permittivity. The shifts are means along axis 3, for a field or a strain along it, and linearity is tested only there. Coordinations are Hoppe's effective ones.", "known_errors": ["Mean errors of r²SCAN+rVV10 against measurements at room temperature, with marks that were set beforehand: undoped wurtzites' stiffness, 5% on 15 values (mark 10%); undoped wurtzites' piezoelectric constants, 17% on 6 values (mark 20%); undoped wurtzites' static permittivity, 8% on 5 values (mark 15%); AlScN's stiffness, 5% on 14 values (mark 10%) and 8% on 6 changes with doping (mark 50%); AlScN's piezoelectric constants e, 10% on 11 values (mark 20%) and 22% on 2 changes with doping (mark 50%); AlScN's piezoelectric constants d, 13% on 7 values (mark 30%); d33 in wurtzite alloys other than AlScN, 57% on 4 values (mark 30%), which misses; their gain in d33, 37% on 6 changes with doping (mark 50%); AlN alloys' coupling, 36% on 7 values (mark 30%) and 65% on 2 changes with doping (mark 50%), which misses; AlN alloys' sound speed, 6% on 5 values (mark 7%) and 20% on 3 changes with doping (mark 50%); AlN alloys' static permittivity, 19% on 8 values (mark 20%); wurtzites' optical permittivity, 12% on 11 values (mark 10%) and 37% on 5 changes with doping (mark 50%), which misses.", "For AlN and its alloys alone, the sizes were off by these amounts: static permittivity −35 to +15% (9 values); constants e −13 to +24% (14 values); constants d −22 to +28% (9 values); coupling −4 to +94% (7 values); stiffness −16 to +14% (19 values); optical permittivity −6 to −3% (3 values).", "Most alloys' measured values are films' or resonators', and laboratories differ by up to about half, so that error may not all be the method's. Strained films, GaN's piezoelectric constants and hosts other than AlN, GaN and ZnO weren't checked against measurements.", "Against denser k-meshes, in three alloys, the semilocal permittivities, stiffnesses and e33 moved by 0.2% at most, and the shears' e by under 2%.", "In 8 polar cells VASP, along our DFT code's patterns of shifts, differed on average by 12.6% in the ions' part of ε33, 1.2% in e33 and 0.3% in C33.", "In 12 nitride alloys, the standard deviation between two or three quasi-random arrangements was 0 to 8% in e33, 1 to 12% in d33f and 0 to 5% in ε33."], "phases": {"wurtzite": {"static_permittivity_33": {"r²SCAN+rVV10": 12.98, "r²SCAN": 13.03, "PBEsol": 13.86, "LDA": 13.6, "HSE06": 12.85}, "static_permittivity_11": {"r²SCAN+rVV10": 10.27, "r²SCAN": 10.31, "PBEsol": 10.82, "LDA": 10.64, "HSE06": 10.05}, "optical_permittivity_33": {"r²SCAN+rVV10": 5.34, "r²SCAN": 5.32, "PBEsol": 5.87, "LDA": 5.8, "HSE06": 5.08}, "optical_permittivity_11": {"r²SCAN+rVV10": 5.22, "r²SCAN": 5.2, "PBEsol": 5.7, "LDA": 5.66, "HSE06": 4.95}, "e33_C_per_m2": {"r²SCAN+rVV10": 2.07, "r²SCAN": 2.0, "PBEsol": 2.2, "LDA": 2.3, "HSE06": 2.08}, "e31_C_per_m2": {"r²SCAN+rVV10": -0.68, "r²SCAN": -0.65, "PBEsol": -0.7, "LDA": -0.74, "HSE06": -0.67}, "e15_C_per_m2": {"r²SCAN+rVV10": -0.36, "r²SCAN": -0.34, "PBEsol": -0.36, "LDA": -0.38, "HSE06": -0.34}, "d33_pm_per_V": {"r²SCAN+rVV10": 15.7, "r²SCAN": 14.8, "PBEsol": 19.5, "LDA": 20.0, "HSE06": 15.9}, "d31_pm_per_V": {"r²SCAN+rVV10": -6.4, "r²SCAN": -6.0, "PBEsol": -7.8, "LDA": -8.0, "HSE06": -6.4}, "d15_pm_per_V": {"r²SCAN+rVV10": -4.3, "r²SCAN": -4.0, "PBEsol": -4.5, "LDA": -4.6, "HSE06": -4.0}, "d33f_pm_per_V": {"r²SCAN+rVV10": 8.91, "r²SCAN": 8.56, "PBEsol": 10.46, "LDA": 10.55, "HSE06": 9.04}, "e31f_C_per_m2": {"r²SCAN+rVV10": -1.78, "r²SCAN": -1.69, "PBEsol": -1.97, "LDA": -2.1, "HSE06": -1.79}, "thickness_coupling_kt2_percent": {"r²SCAN+rVV10": 13.8, "r²SCAN": 12.9, "PBEsol": 15.8, "LDA": 16.8, "HSE06": 14.2}, "C33_GPa": {"r²SCAN+rVV10": 232, "r²SCAN": 233, "PBEsol": 210, "LDA": 218, "HSE06": 230}, "C11_GPa": {"r²SCAN+rVV10": 270, "r²SCAN": 269, "PBEsol": 257, "LDA": 269, "HSE06": 271}, "C12_GPa": {"r²SCAN+rVV10": 141, "r²SCAN": 137, "PBEsol": 137, "LDA": 146, "HSE06": 138}, "C13_GPa": {"r²SCAN+rVV10": 123, "r²SCAN": 121, "PBEsol": 122, "LDA": 129, "HSE06": 123}, "C44_GPa": {"r²SCAN+rVV10": 84, "r²SCAN": 84, "PBEsol": 79, "LDA": 82, "HSE06": 86}, "sound_speed_along_c_km_per_s": {"r²SCAN+rVV10": 7.74, "r²SCAN": 7.74, "PBEsol": 7.45, "LDA": 7.54, "HSE06": 7.73}, "gap_eV": {"r²SCAN+rVV10": 3.31, "r²SCAN": 3.35, "PBEsol": 2.85, "LDA": 2.89, "HSE06": 4.11}, "lattice_constants_A": {"r²SCAN+rVV10": [3.31, 5.113], "r²SCAN": [3.314, 5.127], "PBEsol": [3.315, 5.097], "LDA": [3.289, 5.049], "HSE06": [3.314, 5.111]}, "what_explains_them_in_r²SCAN+rVV10": {"c_over_a": 1.545, "mean_u": 0.3924, "least_and_most_buckling_of_a_column_A": [0.27, 0.7], "volume_per_cation_site_A3": 24.26, "density_g_per_cm3": 4.498, "by_element": {"Al": {"coordination": 3.9, "bond_A": 1.916, "bader_charge_e": 2.49, "born_charge_11_33_e": [2.64, 2.72], "shift_against_N_pm_per_MV_per_cm": 0.28, "shift_against_N_pm_per_percent_of_strain": 0.95}, "Gd": {"coordination": 4.0, "bond_A": 2.238, "bader_charge_e": 1.85, "born_charge_11_33_e": [3.18, 3.34], "shift_against_N_pm_per_MV_per_cm": 0.42, "shift_against_N_pm_per_percent_of_strain": 2.12}, "Sc": {"coordination": 4.0, "bond_A": 2.092, "bader_charge_e": 1.89, "born_charge_11_33_e": [3.1, 3.32], "shift_against_N_pm_per_MV_per_cm": 0.48, "shift_against_N_pm_per_percent_of_strain": 2.04}, "N": {"coordination": 3.5, "bond_A": 1.956, "bader_charge_e": -2.28, "born_charge_11_33_e": [-2.8, -2.93]}}, "largest_shear_stress_that_the_held_shape_leaves_GPa": 0.7, "effective_polar_frequency_11_33_per_cm": [562, 476], "ions'_part_of_the_permittivity_33": {"linear": 7.64, "between fields of ±1 MV/cm": 7.61}, "with_the_ions_clamped": {"e33_C_per_m2": -0.54, "C33_GPa": 362}, "ions'_part_of_e33_C_per_m2": {"linear": 2.61, "between strains of ±0.5%": 2.62}}}}, "changes": {"from": "AlN with Sc on 16.7% of the cation sites, stress-free", "the wurtzite phase's static permittivity along c": {"r²SCAN+rVV10": 2.06, "r²SCAN": 2.09, "PBEsol": 2.2, "LDA": 2.19, "HSE06": 1.99, "methods_agree_on_the_sign": "yes"}, "the wurtzite phase's e33, in C/m²": {"r²SCAN+rVV10": 0.08, "r²SCAN": 0.08, "PBEsol": 0.12, "LDA": 0.12, "HSE06": 0.07, "methods_agree_on_the_sign": "yes"}, "the wurtzite phase's d33 with its plane clamped, in pm/V": {"r²SCAN+rVV10": 1.93, "r²SCAN": 1.85, "PBEsol": 2.47, "LDA": 2.45, "HSE06": 1.93, "methods_agree_on_the_sign": "yes"}, "the wurtzite phase's thickness coupling kt², in %": {"r²SCAN+rVV10": 1.2, "r²SCAN": 1.1, "PBEsol": 2.0, "LDA": 1.9, "HSE06": 1.3, "methods_agree_on_the_sign": "yes"}, "the wurtzite phase's C33, in GPa": {"r²SCAN+rVV10": -53, "r²SCAN": -54, "PBEsol": -50, "LDA": -51, "HSE06": -53, "methods_agree_on_the_sign": "yes"}}, "r²SCAN+rVV10_structure_of_the_wurtzite_phase": {"cell_A": [[9.93, 0.0, 0.0], [0.0, 11.466, 0.0], [0.0, 0.0, 10.225]], "fractional_positions": {"Al": "0.0076 0.0001 0.0046; 0.1677 0.2427 0.0112; 0.9964 0.1581 0.2468; 0.1684 0.4081 0.2462; 0.9978 0.0018 0.4992; 0.0015 0.1512 0.7548; 0.0075 0.4903 0.0120; 0.1702 0.7598 0.9979; 0.1659 0.9280 0.2497; 0.0086 0.5102 0.5025; 0.1629 0.7597 0.5061; 0.0044 0.6807 0.7622; 0.1631 0.9228 0.7532; 0.3252 0.9983 0.0045; 0.4913 0.2482 0.0007; 0.3446 0.1629 0.2433; 0.4998 0.4032 0.2596; 0.5098 0.2450 0.4944; 0.3319 0.1541 0.7587; 0.3297 0.4930 0.0188; 0.4912 0.7588 0.0083; 0.4993 0.9248 0.2450; 0.4888 0.7543 0.4969; 0.4880 0.9231 0.7631; 0.8429 0.2435 0.0029; 0.6668 0.1695 0.2421; 0.8345 0.2427 0.4974; 0.6663 0.1607 0.7594; 0.8333 0.7621 0.0070; 0.8332 0.9323 0.2442; 0.6603 0.4913 0.5000; 0.8448 0.9223 0.7676", "Gd": "0.1729 0.2411 0.4855; 0.1727 0.4168 0.7590; 0.0064 0.6713 0.2320; 0.6661 0.0131 0.5081; 0.8453 0.4033 0.7316; 0.6622 0.4894 0.9967; 0.8340 0.7521 0.4969; 0.6590 0.6772 0.7482", "Sc": "0.3361 0.9909 0.4953; 0.4905 0.3999 0.7337; 0.3317 0.6778 0.2398; 0.3357 0.5112 0.4773; 0.3279 0.6774 0.7471; 0.6640 0.0025 0.9855; 0.8364 0.4014 0.2594; 0.6554 0.6708 0.2435", "N": "0.0042 0.0023 0.1890; 0.1697 0.2400 0.2048; 0.9803 0.1563 0.4312; 0.1562 0.4277 0.4352; 0.0008 0.9972 0.6919; 0.1659 0.2253 0.7068; 0.0039 0.1612 0.9454; 0.1701 0.4102 0.9789; 0.0085 0.4801 0.1934; 0.1792 0.7798 0.1776; 0.0224 0.6643 0.4483; 0.1515 0.9182 0.4381; 0.0084 0.5316 0.6871; 0.1548 0.7665 0.6964; 0.0027 0.6664 0.9599; 0.1654 0.9205 0.9406; 0.3323 0.0041 0.1931; 0.5014 0.2482 0.1863; 0.3683 0.1574 0.4255; 0.5066 0.4034 0.4480; 0.3289 0.9989 0.7035; 0.5010 0.2192 0.6830; 0.3317 0.1610 0.9494; 0.4659 0.4028 0.9390; 0.3378 0.4869 0.2095; 0.4956 0.7695 0.1886; 0.3238 0.6906 0.4468; 0.5013 0.9034 0.4271; 0.3437 0.5117 0.6773; 0.4836 0.7790 0.6806; 0.3320 0.6618 0.9634; 0.4777 0.9132 0.9469; 0.6625 0.0080 0.1982; 0.8365 0.2308 0.1855; 0.6731 0.1943 0.4243; 0.8412 0.4167 0.4716; 0.6661 0.9937 0.7427; 0.8326 0.2095 0.6808; 0.6661 0.1882 0.9420; 0.8611 0.4025 0.9554; 0.6576 0.4873 0.2139; 0.8201 0.7735 0.1954; 0.6360 0.6520 0.4564; 0.8472 0.9319 0.4276; 0.6571 0.4893 0.6910; 0.8525 0.7675 0.7166; 0.6630 0.6882 0.9719; 0.8519 0.9191 0.9520"}}, "run_times": ["one phase's search with PET-MAD, and its r²SCAN+rVV10 relaxations in our DFT code, 2 runs (96 atoms): 180 to 290 s each on 8 vCPUs (AMD EPYC).", "r²SCAN+rVV10 relaxations and responses to fields and strains, for 1 phase, in our DFT code (96 atoms): 796 s on 16 vCPUs (AMD EPYC).", "the phases relaxed again in r²SCAN, in our DFT code, with steps from PET-MAD (96 atoms): 37 s on 8 vCPUs (AMD EPYC).", "r²SCAN relaxations and responses to fields and strains, for 1 phase, in our DFT code (96 atoms): 586 s on 16 vCPUs (AMD EPYC).", "the phases relaxed again in PBEsol, in our DFT code, with steps from PET-MAD (96 atoms): 49 s on 8 vCPUs (AMD EPYC).", "PBEsol relaxations and responses to fields and strains, for 1 phase, in our DFT code (96 atoms): 499 s on 16 vCPUs (AMD EPYC).", "the phases relaxed again in LDA, in our DFT code, with steps from PET-MAD (96 atoms): 62 s on 8 vCPUs (AMD EPYC).", "LDA relaxations and responses to fields and strains, for 1 phase, in our DFT code (96 atoms): 414 s on 16 vCPUs (AMD EPYC).", "HSE06 relaxations and responses to fields and strains, for 1 phase, in our DFT code (96 atoms): 156 s on one H200."]}